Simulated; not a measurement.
{"formula": "Ni5Zn", "space_group": "Cmmm", "property": "optical response and colour of a metal", "method": {"name": "r²SCAN", "program": "dft", "known_error": "In our tests on 21 metals, its reflectance near 633 nm missed the measured one by 4 percentage points in the median, but by 19 to 28 in copper, TiN and AuAl₂, and in an earlier test by 38 in VN."}, "notes": ["The spectrum is that of independent particles, without local fields or spin–orbit coupling. The free electrons' damping isn't calculated, but taken as 0.1 eV. The transitions between bands are smeared by 0.1 eV, and their lifetimes, which would smooth peaks and dips, are left out.", "A reflectance is a flat surface's at normal incidence, and the colour is that of its mirror reflection in daylight. They and ε are means over polarisations. The film is free-standing and has that mean ε, and the sunlight is AM1.5G. The sphere is far smaller than the wavelength, and a value for a range is a mean over photon energy.", "These are the figures of the magnetic order that is given, and can change much with that order. The plasma energy and colour can be far off if the moments are false.", "The lowest plasmon is taken as the first energy at which ε₁ rises through zero with an ε₂ under 2, or under 5 if that zero is sharp. The strongest peak of energy loss can lie far higher. Over 8 eV ε₁ often grazes zero, so the plasmon can be many eV wide, and another zero could have counted. Its energy hasn't been tested against measurement.", "The remaining notes are on the crystal's structure and ground state.", "r²SCAN can give a metal moments that are too large, or that the real one lacks, and can choose the wrong order."], "structure": {"cell": {"a": 3.515, "b": 10.533, "c": 3.514}, "sites": [["Ni", "2a", 0, 0, 0], ["Ni", "4i", 0, 0.3307, 0], ["Ni", "4j", 0, 0.1692, 0.5], ["Zn", "2c", 0.5, 0, 0.5]], "relaxed_in": "r²SCAN", "starting_structure": "a calculated one from the Alexandria database"}, "values": {"unscreened_plasma_energy_of_free_electrons_eV": 5.51, "least_unscreened_plasma_energy_over_polarisations_eV": 5.23, "polarisation_of_plasmon_and_onset": "none, as they are those of the mean ε", "lowest_plasmon_eV": 11.22, "interband_onset_eV": null, "reflectance_percent": {"450 nm": 62, "550 nm": 66, "633 nm": 69, "650 nm": 69}, "permittivity_at_633_nm": {"ε1": -13, "ε2": 20}, "interband_ε2": {"0.5 eV": 86, "0.75 eV": 60, "1 eV": 50, "1.25 eV": 38, "1.5 eV": 27, "2 eV": 19, "3 eV": 10, "5 eV": 7.0}, "plasmonic_quality_−ε1/ε2_at_633_nm": 0.67, "colour_CIELAB": {"L*": 85, "a*": 0, "b*": 4, "C*": 4}, "sunlight_absorbed_by_an_opaque_piece_percent": 29, "daylight_through_a_10_nm_film_percent": 23, "width_of_hyperbolic_range_eV": 0.0, "absorption_of_a_small_sphere_in_water_um2_per_um3": {"400 to 700 nm": 17, "700 to 1350 nm": 3.4}, "mean_interband_ε2_from_800_to_2500_nm": 50}, "ground_state": {"method": "r²SCAN", "program": "dft", "energy_above_hull_meV_per_atom": 17, "magnetic_order": "ferromagnetic"}, "notes_on_the_results": {"notes": ["The free electrons' plasma energy is 5.51 eV (5.6 along a, 5.2 along b and 5.6 along c). The mean ε₁ first rises through zero at 4.57 eV, but with an ε₂ of 5.6 that is too damped to count as a plasmon. The lowest zero that is sharp, or has little loss, is the plasmon at 11.22 eV.", "Up to 8 eV, the mean ε₂ of the transitions between bands has a local peak of 7.9 at 5.5 eV. It is already over 1 at 0.3 eV, the lowest energy that is looked at, so no onset is given. A clear window, in which it stays under 1 just above the plasmon, is looked for only where the plasmon lies under 5 eV.", "Between 0.5 and 5 eV, a small sphere of it in water absorbs with its most prominent peak at 4.12 eV, where its cross-section for each volume is 73 μm² per μm³ and ε is −1.9 + 5.4i for the polarisation that absorbs most. The sphere's plasmon needs ε₁ near −3.5 and a small ε₂.", "From 4.90 eV to 5.21 eV, ε₁ is negative for one polarisation and positive for another, and that is the widest of several such stretches. But to count as hyperbolic it has to be larger in size than ε₂ in both, and no such range is 0.05 eV wide. Within that stretch it comes nearest at 5.00 eV, where ε is −0.28 + 7.2i along a, 0.00 + 6.6i along b and 0.30 + 7.3i along c."]}, "run_times": {"this_property": ["r²SCAN single point with independent-particle optics (6 atoms, 1,344 k-points, 672-point k-mesh for the optics, 102 bands, k·p interpolation between the k-points, spin-polarised): 2.5 min on 4 vCPUs (AMD EPYC)."]}}